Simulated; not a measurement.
{"formula": "Na3Er3TeS8", "space_group": "R-3m", "property": "relaxed structure and formation energy", "method": {"name": "r²SCAN", "program": "our DFT code", "known_error": "On compounds of trivalent lanthanides with 4f in the core in our tests, it missed measured volumes by 1.5% and five formation enthalpies by 0.1 eV per atom on average. Its competing phases and elements may have used any of our builds. Put on one zero, their energies agreed within 0.13 meV per atom in nine of ten, but about one magnetic run in fifty ended in another state."}, "notes": ["A learned potential took the relaxation's first steps, and DFT finished it. No distortion of lower symmetry was looked for, except any that an order of spins or orbitals brings, so the crystal may be unstable against one.", "The values with spin–orbit coupling rest on a further run, with no atom moved. All the others leave it out.", "The hull is built from a list of measured and predicted phases of these elements, in the same method. Most of those were relaxed by a learned potential and then loosely by DFT, which in a few left the potential's cell as it was.", "A label such as S1 counts that element's sites, in the structure's order.", "Our list of phases has no other structure of this formula, so none was compared.", "Er is calculated as trivalent, with its 4f electrons held in the core, so their moment and levels are left out. Its PAW file is pslibrary's, regenerated with an added f projector that was set by agreement with VASP.", "Holding 4f in the core leaves false steps in formation energy from one lanthanide to the next. The energy above the hull mostly cancels these steps. A frozen 4f shell overstates the lanthanides' contraction. In our r²SCAN tests against measured cells, insulators' volumes were typically 2% too large with Pr or Nd and 1 to 2% too small with Dy to Tm, against 0.5% too large with Y, La or Lu.", "The gap in r²SCAN is usually too narrow, but the 4f levels that are left out, above all Pr's and Tb's, can really lie inside a wide gap, and make the real one narrower still.", "Its values with spin–orbit coupling are our DFT code's without it, plus the changes that VASP finds in r²SCAN, since our DFT code can't add it with our PAW files that hold 4f electrons in the core."], "values": {"formation_energy_eV_per_atom": -1.705, "energy_above_hull_meV_per_atom": 17, "band_gap_eV": 2.07, "gap_is_direct": false, "least_direct_gap_eV": 2.28, "density_g_per_cm3": 4.49, "volume_Å3_per_atom": 23.56, "magnetic_order_without_4f_moments": "none", "formation_energy_with_spin_orbit_eV_per_atom": -1.698, "band_gap_with_spin_orbit_eV": 2.02, "least_direct_gap_with_spin_orbit_eV": 2.22, "dimensions_of_bonding": 3, "is_polar": false, "nearest_neighbours_Å": {"Te–S": 2.67, "Er–S": 2.71, "Na–S": 2.9}, "neighbours": {"Na": "6 S (4 at 2.90 and 2 at 2.91 Å) [NaS₆ octahedron, angles 83 to 97°]", "Er": "6 S (2 at 2.71 and 4 at 2.72 Å) [ErS₆ octahedron, angles 86 to 94°]", "Te": "6 S at 2.67 Å [TeS₆ octahedron]", "S1": "3 Er at 2.71 Å and 3 Na at 2.91 Å", "S2": "1 Te at 2.67 Å, 2 Er at 2.72 Å and 2 Na at 2.90 Å"}, "shortest_distances_of_other_pairs_Å": {"Na–Na": 3.92, "Er–Er": 3.92}, "lowest_mixture_of_other_formulas": [{"formula": "NaErS2", "space_group": "R-3m", "share_of_atoms": 0.8, "formation_energy_eV_per_atom": -2.153, "structure_is_from": "the Materials Project"}, {"formula": "S", "share_of_atoms": 0.133}, {"formula": "Te", "share_of_atoms": 0.067}], "energy_above_that_mixture_meV_per_atom": 17}, "structure": {"cell": {"a": 7.838, "c": 19.924}, "sites": [["Na", "9d", 0.5, 0, 0.5], ["Er", "9e", 0.5, 0, 0], ["Te", "3a", 0, 0, 0], ["S", "6c", 0, 0, 0.2584], ["S", "18h", 0.1638, 0.8362, 0.0742]], "relaxed_in": "r²SCAN", "before_relaxation": {"source": "a calculated one from the Alexandria database", "space_group": "R-3m", "cell": {"a": 7.875, "c": 20.175}, "sites": [["Na", "9d", 0.5, 0, 0.5], ["Er", "9e", 0.5, 0, 0], ["Te", "3a", 0, 0, 0], ["S", "6c", 0, 0, 0.2589], ["S", "18h", 0.1636, 0.8364, 0.0736]]}}, "notes_on_the_results": {"notes": ["Through its 6 S, Na shares edges with 4 Na, 4 Er and 2 Te, and corners with 6 Er. Through its 6 S, Er shares edges with 4 Na, 4 Er and 2 Te, and corners with 6 Na. Through its 6 S, Te shares edges with 6 Na and 6 Er.", "The formation energy is relative to bcc Na, hcp Er (taken without spin, though weak 5d moments would lower that metal by about 20 meV per atom in r²SCAN with 4f frozen), trigonal Te and orthorhombic S₈.", "No moments survive from a start with parallel spins.", "The band gap is indirect, from a point near k = (0.2, 0.4, 1) to the zone-boundary point k = (0, 0, 1.5). The least direct gap lies at the zone-boundary point k = (0.5, 0, 0.5). Here k is in the reciprocal axes of the conventional cell.", "In VASP's r²SCAN, the gap with spin–orbit coupling is 2.02 eV, against 2.07 eV without it."]}, "run_times": {"relaxation_and_ground_state": ["The learned potential PET-OMat, first guess at the structure, which DFT may not use (15 atoms): 6 s on 4 vCPUs (Intel Xeon).", "Our DFT code, r²SCAN single point, 2 runs (15 atoms): 6 s (3×3×3 k-mesh, spin-polarised) and 7 s (5×5×5 k-mesh) on 4 vCPUs (AMD EPYC).", "Our DFT code, r²SCAN relaxation (15 atoms, 3×3×3 k-mesh, 4 steps): 6 s on 4 vCPUs (AMD EPYC).", "Our DFT code, r²SCAN single point with band energies (15 atoms, 3×3×3 k-mesh, bands at 41 k-points): 6 s on 16 vCPUs (AMD EPYC).", "Our DFT code, r²SCAN single point with band energies, 2 runs (15 atoms, 3×3×3 k-mesh): 5 s (bands at 15 k-points) and 6 s (bands at 22 k-points) on 4 vCPUs (AMD EPYC)."]}}